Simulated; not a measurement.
{"formula": "C4H4ILiO5", "space_group": "P2_1/c", "property": "band gap under pressure", "method": {"name": "r²SCAN+rVV10, from cells of slightly less and more volume with the shape and atoms relaxed, at 0 K", "program": "dft", "known_error": "In our tests of r²SCAN on nine mostly stiff crystals without moments, the gap's dE/d ln V was on average 1.0 eV from the measured one and its dE/dP 7 meV per GPa, though a soft crystal's error per GPa can be many times that."}, "notes": ["Its molecules, chains or layers are only weakly bound to one another, so the modulus, and any slope per GPa, is rough.", "The slopes leave out spin–orbit coupling, which can change them.", "The remaining notes are on the crystal's structure and ground state.", "The gap in r²SCAN+rVV10 is typically 20 to 30% too narrow, by our tests.", "With spin–orbit coupling a gap in r²SCAN+rVV10 is usually too narrow, so it needn't be nearer the real one than the gap without."], "caution": "Some of these results are doubtful; see the notes after them.", "values": {"gap_slope_with_pressure_meV_per_GPa": -77.8, "gap_slope_with_log_volume_eV": 1.29, "least_direct_gap_slope_with_log_volume_eV": 0.53, "hydrostatic_bulk_modulus_GPa": 16.6}, "structure": {"cell": {"a": 7.325, "b": 6.651, "c": 15.644, "beta": 107.95}, "sites": [["Li", "4e", 0.1509, 0.0366, 0.4659], ["H", "4e", 0.1264, 0.5809, 0.2027], ["H", "4e", 0.2444, 0.6009, 0.4362], ["H", "4e", 0.3666, 0.1731, 0.0362], ["H", "4e", 0.4538, 0.2237, 0.4696], ["C", "4e", 0.1699, 0.7289, 0.2307], ["C", "4e", 0.1907, 0.7515, 0.3268], ["C", "4e", 0.1989, 0.6917, 0.5817], ["C", "4e", 0.2076, 0.6331, 0.6763], ["O", "4e", 0.0949, 0.6607, 0.048], ["O", "4e", 0.1785, 0.5875, 0.8624], ["O", "4e", 0.2227, 0.5786, 0.3698], ["O", "4e", 0.2999, 0.5951, 0.5437], ["O", "4e", 0.3758, 0.1981, 0.5082], ["I", "4e", 0.3105, 0.1554, 0.2176]], "relaxed_in": "r²SCAN+rVV10", "starting_structure": "a measured one from the Crystallography Open Database"}, "ground_state": {"method": "r²SCAN+rVV10", "program": "dft", "energy_above_hull_meV_per_atom": 177, "band_gap_eV": 2.74, "band_gap_with_spin_orbit_eV": 2.59, "magnetic_order": "none"}, "notes_on_the_results": {"notes": ["With 2% less and more volume (steps of 0.02 in ln V), and the shape and atoms relaxed, the pressure changes by +0.36 and −0.31 GPa, which is a bulk modulus of 16.6 GPa. Each 1% of volume changes a by 0.26%, b by 0.55% and c by 0.16%, and the angles too.", "The r²SCAN+rVV10 gap changes by −24 meV when squeezed and by +27 meV when stretched, so dE/d ln V is 1.29 eV and dE/dP is −77.8 meV per GPa.", "The least direct gap changes by −9 meV when squeezed and by +12 meV when stretched, so its dE/d ln V is 0.53 eV and its dE/dP is −32.1 meV per GPa.", "A slope of under 1 eV in the volume is within the method's error, so even its sign is unsure.", "The remaining notes are on the crystal's structure and ground state.", "Its volume ends 7% smaller than in the measured structure from which it began. The calculation leaves out thermal and zero-point expansion.", "The ground state's band edges weren't searched for again with spin–orbit coupling, so its gap with that may be too wide."]}, "run_times": {"this_property": ["r²SCAN+rVV10 relaxation in a fixed cell, 7 runs (60 atoms, 60 k-points): from 18 s (1 step) to 96 s (8 steps) on 16 vCPUs, summing to 6.8 min.", "r²SCAN+rVV10 single point with band energies, 3 runs (60 atoms, bands at 27 k-points): from 16 s (12 k-points) to 24 s (18 k-points) on 16 vCPUs (Intel Xeon), summing to 58 s.", "Together these used 2.1 vCPU-hours."]}}